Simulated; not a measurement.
{"formula": "LiGdF4", "space_group": "I4_1/a", "property": "relaxed structure and ground state", "method": {"name": "optB86b-vdW", "program": "VASP 6.6.1", "in_general": "The crystal is relaxed with density functional theory in VASP, a plane-wave PAW code, using optB86b-vdW, a nonlocal van der Waals functional, with spin. DFT starts from a learned potential's guess (PET-MAD or PET-OMat) where that lies near the starting structure, and from the starting structure too where the guess goes far. A few collinear magnetic orders are tried wherever a moment survives, and the relaxation keeps the starting symmetry unless such an order lowers it. All this is at 0 K, for perfectly ordered crystals, without zero-point energy, spin–orbit coupling or a Hubbard U. VASP gives the energies, forces and stresses, and our own optimiser moves the atoms and the cell, with the stress corrected for the finite cutoff."}, "caution": "Some of these results are doubtful; see the notes after them.", "structure": {"origin_choice": 2, "cell": {"a": 5.227, "c": 10.981}, "sites": [["Li", "4a", 0, 0.25, 0.125], ["Gd", "4b", 0, 0.25, 0.625], ["F", "16f", 0.1618, 0.0281, 0.7942]], "relaxed_in": "optB86b-vdW", "starting_structure": "a calculated one, made by putting other elements into a structure from the Materials Project or the Crystallography Open Database and relaxing it with the learned potential PET-OMat", "before_relaxation": {"space_group": "I4_1/a", "origin_choice": 2, "cell": {"a": 5.285, "c": 11.048}, "sites": [["Li", "4a", 0, 0.25, 0.125], ["Gd", "4b", 0, 0.25, 0.625], ["F", "16f", 0.1624, 0.0298, 0.7948]]}}, "values": {"volume_Å3_per_atom": 12.5, "density_g_per_cm3": 5.32, "formation_energy_eV_per_atom": -3.857, "band_gap_eV": 4.72, "least_direct_gap_eV": 5.05, "magnetic_order": "ferromagnetic", "net_spin_moment_μB_per_formula_unit": 7.0, "largest_atomic_spin_moment_μB": 6.83}, "notes_on_the_results": {"notes": ["Relaxed LiGdF₄: space group I4_1/a, 12 atoms in the primitive cell, 12.50 Å³ per atom, 5.32 g/cm³", "Neighbours: Li has 4 F at 1.90 Å [LiF₄ tetrahedron, angles 103 to 124°]. Gd has 8 F (4 at 2.29 and 4 at 2.35 Å) [GdF₈ triangular dodecahedron]. F has 1 Li at 1.90 Å and 2 Gd at 2.29 and 2.35 Å. The shortest Li–Gd distance is 3.70 Å, Li–Li 3.79 Å and Gd–Gd 3.79 Å.", "Formation energy: −3.857 eV per atom, from bcc Li (space group Im-3m), hcp Gd (space group P6_3/mmc, antiferromagnetic in optB86b-vdW, unlike the real metal) and F₂ molecules.", "Magnetism: undecided, since the lowest states are too close to rank with confidence. One has opposed spins and no net moment, and the results here are for another, which is ferromagnetic, with a net moment of 7.00 μB per formula unit (μ₀M = 1.088 T). The moments within atomic spheres, whose radii are about 0.4 of each atom's shortest bond and so grow with it, are Gd 6.83 μB.", "No state is clearly lower than this one, of those found from six collinear starts. On the structure relaxed from parallel spins, rougher runs with fewer k-points give the states these energies in meV per Gd, by the share of Gd–Gd pairs that are opposed: half at 3.79 Å and all at 5.23 Å, −10.2; 3/4 at 3.79 Å and half at 5.23 Å, −5.8; 1/4 at 3.79 Å and half at 5.23 Å, −5.5; all at 3.79 Å and none at 5.23 Å, −0.6; parallel, 0. With the full k-points, and relaxed only where that promised a gain, the best other state lies 0.6 meV per Gd lower. That is within these runs' error, and here parallel spins are shown. The list leaves out further states, from −0.5 up.", "The rougher runs and the final ones disagree by far more than their k-points explain, so they probably reached different fillings of the orbitals. So the differences from parallel spins in the list aren't couplings of the spins and aren't counted as such, and the order is in doubt.", "Band gap (optB86b-vdW): 4.72 eV, from the top of the valence bands at a point near k = (0.23, 0.21, 0.93) in the majority spin to the bottom of the conduction bands at a point near k = (0.45, 0.17, 0) in the other. The least direct gap within one spin is 5.05 eV, at the zone-boundary point k = (0, 0, 1). Here k is in the reciprocal axes of the conventional cell."], "on_the_method": {"caveats": ["The rougher runs and the final ones disagree by far more than their k-points explain, so they probably reached different fillings of the orbitals. So the differences from parallel spins in the list aren't couplings of the spins and aren't counted as such, and the order is in doubt."]}}, "run_times": {"this_calculation": ["VASP, optB86b-vdW single point, 5 runs (12 atoms, spin-polarised): from 43 s to 2.9 min (both of those: 32 k-points, light settings) on 16 vCPUs, summing to 8.2 min.", "VASP, optB86b-vdW single point, 6 runs (24 atoms, spin-polarised): from 1.9 min (16 k-points, light settings) to 10 min (60 k-points) on 32 vCPUs, summing to 31 min.", "The learned potential PET-OMat, finite-difference Hessian to precondition DFT's relaxation (12 atoms): 10 s on 4 vCPUs (AMD EPYC).", "VASP, optB86b-vdW relaxation (12 atoms, 32 k-points, spin-polarised, 3 steps): 3.0 min on 16 vCPUs (AMD EPYC).", "VASP, optB86b-vdW single point with band energies (12 atoms, 128 k-points, bands at 110 k-points, spin-polarised): 3.2 min on 16 vCPUs (AMD EPYC).", "Together these used 21 vCPU-hours."]}}